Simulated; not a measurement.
{"formula": "Cs2MnI2Br4", "space_group": "I4/mmm", "property": "magnetocrystalline anisotropy and orbital moments", "method": {"name": "r²SCAN with spin–orbit coupling, in the projected form, by second variation", "program": "dft", "known_error": "Our tests hardly cover such a crystal, and so don't give its error. r²SCAN has no unique form for spins that can tilt. On 60 random magnets with small cells, in the DFT code but with older PAW data and coarser k-meshes, the spin–orbit part in its multicollinear form, which we trust less, differed from the projected form's by a median of 21%, and had the other sign for 6. In the projected form, second variation came within 10% of self-consistent runs for 56 of the 58 of those that had both."}, "notes": ["None of the insulators with first-row d³ or high-spin d⁵ ions that we set against measurement had a measured anisotropy over 0.3 meV per magnetic atom. Where the calculated one was larger, PBE and r²SCAN have differed by as much as a factor of two or three.", "The anisotropy is for 0 K, and includes the dipolar energy. We haven't tested the orbital moments against measurements.", "The remaining notes are on the crystal's structure and ground state.", "In our tests on five chlorides and bromides, the gap in r²SCAN with a U was up to 1.5 eV too narrow.", "With spin–orbit coupling a gap in r²SCAN+U+rVV10 is usually too narrow, so it needn't be nearer the real one than the gap without.", "r²SCAN+U+rVV10 can choose the wrong magnetic order, or give one to a crystal that really has none."], "caution": "Some of these results are doubtful; see the notes after them.", "structure": {"cell": {"a": 8.299, "c": 9.237}, "sites": [["Cs", "4d", 0, 0.5, 0.25], ["Mn", "2a", 0, 0, 0], ["I", "4e", 0, 0, 0.3234], ["Br", "8h", 0.2097, 0.2097, 0]], "relaxed_in": "r²SCAN+U+rVV10 (U = 1.7 eV on Mn)", "starting_structure": "a calculated one from the Alexandria database"}, "values": {"anisotropy_constant_MJ_per_m3": 1.14, "anisotropy_energy_meV_per_magnetic_atom": 2.3, "easy_axis": "c", "direction_is_clear_of_the_known_error": null, "spin_magnetisation_T": 0.11, "orbital_moments_μB": {"spins along c": {"Mn": 0.031, "I": 0.023, "Br": 0.009}, "spins along a": {"Mn": 0.04, "I": 0.087, "Br": 0.008}}}, "ground_state": {"method": "r²SCAN+U+rVV10", "program": "dft", "energy_above_hull_meV_per_atom": 109, "magnetic_order": "ferromagnetic"}, "notes_on_the_results": {"notes": ["These values may be far off, even in sign, since it is an insulator whose Mn has 4 of one spin's d orbitals, and none of the other's, over 80% full.", "Spin–orbit coupling is added to the collinear state by second variation. In r²SCAN the spin moments within atomic spheres are Mn 3.66, I −0.24, Br −0.05 μB. This calculation leaves out the U, so its moments and gap differ from the ground state's. Without spin–orbit coupling, and on a rough k-mesh, the gap is about 0.2 eV.", "The easy axis comes out as c. Spins at right angles to it, along a, cost 2.26 meV per magnetic atom more, so K = 1.14 MJ/m³, to within about 0.01 from the k-points and their smearing.", "In meV per magnetic atom, the energy along a less that along c is made of +2.27 from spin–orbit coupling in second variation and −0.01 from the dipolar fields between the atoms (without a sample's shape). Half the change in each element's spin–orbit energy is Cs +0.00, Mn +0.08, I +1.59, Br +0.18. That splits what two elements cause together equally between them, and would add up to the first part if second order were exact.", "Orbital moments are means over a site's atoms, projected on orthogonalised (Löwdin) atomic orbitals, in second variation, and positive where parallel to the atom's spin.", "The anisotropy field 2|K|/M would be 26.0 T and the hardness 10.88, but no field, magnetic hardness or energy product is given as a value where μ₀M is under 0.2 T.", "The dipolar part is summed over the spin density of the run without spin–orbit coupling. It leaves out each atom's field on itself, taking an atom to be all the points that lie nearest to it.", "In its projected form, r²SCAN sees the spin density only along the direction that is being tested, so a tilt of the spins away from that direction has no exchange field.", "The finest k-mesh has 2,025 points, with a smearing of 0.05 eV. The directions are compared by their free energies at that smearing. The PAW data and the cutoff, of 528 eV, are the defaults of the DFT code.", "The remaining notes are on the crystal's structure and ground state.", "The crystal's relaxation moved far from the starting structure."]}, "run_times": {"this_property": ["r²SCAN single point (9 atoms, 75 k-points, spin-polarised): 18 s on 4 vCPUs (Intel Xeon).", "NumPy and SciPy, dipolar sum over the spin density: 10 s on 4 vCPUs (Intel Xeon).", "r²SCAN single point with force-theorem magnetic anisotropy, continued from the converged state, 2 runs (9 atoms, 75 k-points, spin-polarised): 1.9 min (600-point k-mesh for the non-self-consistent bands) and 3.3 min (2,025-point k-mesh for the non-self-consistent bands) on 4 vCPUs (Intel Xeon).", "Together these used 23 vCPU-minutes."]}}